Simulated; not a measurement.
{"defect": "In in place of Si", "passivant": "H", "place": "3.9 Å into the Si from interface 1, Si(001) under Si₃N₄", "stack": "Si₃N₄ on Si(001)", "series": ["H beside an impurity on one Si site of Si (at Si97) in a stack of Si₃N₄ on Si(001), by the impurity"], "model": "The clean cell has 253 atoms and is 11.5 × 11.5 Å in the plane. It repeats 19 Å of Si and 10 Å of amorphous Si₃N₄, with no vacuum. In the plane the Si has r²SCAN's lattice constant (a = 5.444 Å). The film is one small network of about 2.9 g/cm³, which stands in for the glass. 12% of its atoms are H, which its band edges and permittivity leave out. The channel's atoms with one, two and three bonds to N number 1, 6 and 2 at interface 1, and 2, 5 and 3 at interface 2. The cell has one twofold N atom and one fourfold N atom. The cell is one of 48 networks that were annealed by switching bonds under a model of springs, with 18 H atoms on chosen sorts of site. The learned potential PET-MAD relaxed the lowest, and r²SCAN chose among eight for a low energy, a clean gap, a small field in the channel and a usual density. The cell was aged until 47 anneals and pushes with PET-MAD proposed nothing that r²SCAN put 0.01 eV lower. r²SCAN then relaxed its atoms and its period. A real interface has many local structures, and this is only one.", "method": "Plane-wave PAW DFT in our DFT code, with waves that fade out about a cutoff of 510 eV and end at 561, the one k-point (¼, ¼, ¼) and 0.01 eV of Gaussian smearing. The meta-GGA r²SCAN and the screened hybrid HSE06 each relaxed all the atoms, at a fixed lattice. The learned potential PET-MAD, which knows no charge, relaxed 46 starts of the bare defect and 74 with the passivant, and proposed their forms. Rough neutral single points, and then the relaxed states' orbitals, suggested which charges could be stable with the Fermi level between about -0.3 and 1.4 eV on HSE06's scale below. No charge past ±4 was tried, nor past ±2 in a cell that differs from the clean one only by an O atom or an added H. r²SCAN relaxed the likeliest forms, and any that were built by rule, with the charge +1, 0 or −1 when bare and +2, +1, 0, −1 or −2 with the passivant. In each charge that the bare defect or the passivated one held, it also relaxed any new form among the lowest two that another learned potential found from those forms and 32 or more distortions. For the bare and the passivated defect that search had two rounds, whose starts and forms are counted together, repeats included. The second had more and other distortions, and handed up to twice as many forms to r²SCAN. HSE06 relaxed the lowest of them, and further starts. Each charge's lowest state was then solved again with a free spin and a search for lower electronic states. A charge counts only if it stays at the defect, and its periodic images are removed by this study's own solution of Komsa and Pasquarello's model for layered dielectrics. The single points are only of the charges that HSE06 holds. So small a cell can't show a shallow level. A layer's band edges are calculated apart, in the same functional on a k-mesh, and lined up by the potential at its inner atoms. They are the bulk material's, and lack a thin layer's confinement, though a monolayer's are those of the lone sheet. A crystal's have r²SCAN's shift from spin–orbit coupling, which nothing else has, and a glass's lie in the tails of its bands. No energy has vibrations or temperature.", "known_errors": "Against 10 measured activation energies of H₂'s reaction with dangling bonds and of the H's loss, with zero-point terms, HSE06 was 0.35 eV off on average (16% of their size). That missed our marks, but beat predicting no change between like cases. The others' mean misses were: HISS 0.36 eV (17%), r²SCAN 0.39 eV (18%). At the Si and Ge of a channel, its barriers counted from H₂ in the gas were on average 0.33 eV too low (21%), and its energies to free an H atom 0.48 eV too high (18%). Some of the measured barriers count from H₂ dissolved in the oxide, which could move that first error by 0.1 eV (6%) either way. Those are all in Si, SiGe, SiC or SiO₂, and no other material's, passivant's or step's energy was checked. r²SCAN's anharmonic X–H stretches were on average 2.6% from 12 measured ones, some of them on free surfaces. That failed our check, as it did no better between like cases than predicting no change. Against 10 measured levels of dangling bonds at Si and SiC under SiO₂, HSE06 was 0.58 eV off on average (28% of the gap). That failed our check, as it did no better between like cases than predicting no change. On Si its +1/0 levels were on average 0.31 eV too low (28%), and its 0/−1 levels 0.13 eV too high (12%). On SiC those of a C adatom over a second-layer C, which may not be the measured centre, were 2.01 eV too high (62%). Against 46 measured levels of main-group defects in bulk crystals, placed in the middle of such stacks' channels, HSE06 gave a value for 43, and was 0.13 eV off on average (7% of the gap). That missed our marks, but beat predicting no change between like cases. Against 24 measured levels of transition metals placed likewise, HSE06 was 0.18 eV off on average (13% of the gap). That passed our check. Against 9 measured levels in insulators, which are less surely assigned, HSE06 gave a value for 7, and was 0.54 eV off on average (8% of the insulator's calculated gap), mostly too low. That missed our marks, but beat predicting no change between like cases. Against 36 measured valence offsets at insulators, HSE06 was 0.73 eV off on average (36% of their size), mostly too low. That missed our marks, but beat predicting no change between like cases. HSE06's isotropic hyperfine couplings were a median of 22% from 9 measured ones. That missed our marks, but beat predicting no change between like cases. This stack's HSE06 barrier for holes from Si into amorphous Si₃N₄, as a mean over its interfaces, is 0.43 eV (23%) under the median of 5 laboratories' measurements. This stack's HSE06 barrier for electrons from the valence edge of Si into amorphous Si₃N₄, as a mean over its interfaces, is 0.20 eV (6%) under one laboratory's measurement. At the nitride's K centre (a dangling bond on Si with three N behind it), HSE06 had the neutral's spin on that Si, as measured, at 6 of 6 sites, and the measured negative U at 2 of 6 sites (with no value at 1). The mean of its two levels was 1.22 eV too low (27% of the gap). This is no independent check. A 4×4 k-mesh moved r²SCAN's formation energies of seven defects by up to 0.03 eV (about 1%) in a stack on Si that is 12 Å wide, and a Si vacancy's by 0.18 eV (about 5%) in one of 11 Å. The search for forms had one round unless the method says two, and it can miss a lower one, above all in a glass. After one round, a harder search put some charge over 0.1 eV lower in r²SCAN in 18 of 70 random defects, by 0.55 eV on average (19% of those formation energies) and up to 1.3. After two, a third round did so in 8 of 50 others, by 0.47 eV on average (23% of those formation energies) and up to 1.0. A state with fewer than two unpaired electrons had our DFT code's light search for lower electronic states, and its standard one lowered none of 180 such states. In 139 defects, VASP's r²SCAN levels on the same structures differed by 0.02 eV on average (0.8% of the first layer's HSE06 gap). In 73 cases drawn at random, a wider search from another seed found a passivated form over 0.1 eV lower in r²SCAN for 21, by up to 3.44 eV (74% of its binding energy). In 69 cases, VASP's r²SCAN binding energy on the same structures differed by 0.03 eV on average (0.5%).", "notes": ["The lone interstitial: In HSE06's charge +1 it brings the new bonds Si55–H254 and Si65–H254. In HSE06's charge −1 it brings the new bond Si55–H254.", "Bare: In HSE06's charge 0 the unpaired carrier is diffuse, with 59% of its spin near the defect and at most 12% on any atom, and the level 0/−1 lies near or past a band edge. So that may be a shallow state which this small cell confines, and whose depth it can't give.", "With the passivant: None of the other charges that were tried gave HSE06 a deep level in that range. This cell can't show a shallow level."], "conventions": "Edges, levels and orbitals count from each functional's own valence edge of Si, where that layer comes nearest to the bare defect, though a lone interstitial inside that layer counts from the edge at its own place. A built-in field makes that edge vary with depth, which moves any energy that changes the charge. A binding energy is what it takes to remove the passivant, and a reaction energy is negative where passivation gives energy off. An energy at an edge or at mid-gap has the Fermi level there in Si, and each defect in its lowest held charge. Atoms keep their numbers in the clean stack, added ones follow those, and z runs across the layers. Each near atom is at its periodic image nearest the defect, so a bond may cross the cell's edge. An IAO charge is an atom's charge in our DFT code's intrinsic atomic orbitals.", "band_edges_eV": {"HSE06": {"Si": {"valence": 0.0, "conduction": 1.13}, "amorphous Si₃N₄": {"valence": -1.53, "conduction": 2.91}}, "HISS": {"Si": {"valence": 0.0, "conduction": 1.41}, "amorphous Si₃N₄": {"valence": -1.82, "conduction": 3.46}}, "TASK": {"Si": {"valence": 0.0, "conduction": 1.0}, "amorphous Si₃N₄": {"valence": -1.42, "conduction": 3.09}}, "r²SCAN": {"Si": {"valence": 0.0, "conduction": 0.76}, "amorphous Si₃N₄": {"valence": -1.19, "conduction": 2.36}}, "G₀W₀ from HSE06, in the bulk crystal, on HSE06's scale, with no like correction to the defect's levels": {"known_error": "G₀W₀'s edges aren't shown to be better than the hybrids'. It has no vertex terms or vibrations, its gap of Si is 1.41 eV, or 26% over the 1.12 measured at room temperature, and a start from r²SCAN made seven crystals' gaps 6 to 15% narrower.", "Si": {"valence": -0.55, "conduction": 0.86}}}, "binding_energy_eV": {"against a free H atom": {"with both in charge 0": {"HSE06": 3.17, "HISS": 3.38, "r²SCAN": 3.04}, "at the valence edge": {"HSE06": 2.75, "HISS": 2.71, "r²SCAN": 3.04}, "at mid-gap": {"HSE06": 2.78, "HISS": 2.93, "r²SCAN": 2.75}, "at the conduction edge": {"HSE06": 2.22, "HISS": 2.23, "r²SCAN": 2.37}}, "against interstitial H, as found at one place 8.5 Å into the Si": {"at the valence edge, where HSE06 gives that the charge +1": {"HSE06": 1.23, "r²SCAN": 1.66}, "at mid-gap, where HSE06 gives that the charge +1": {"HSE06": 1.82, "r²SCAN": 1.75}, "at the conduction edge, where HSE06 gives that the charge −1": {"HSE06": 1.28, "r²SCAN": 1.47}}}, "reaction_energy_at_mid-gap_eV": {"exchanging atoms with H₂ molecules": {"HSE06": -0.52, "HISS": -0.67, "r²SCAN": -0.42}}, "effect on the gap of Si": {"bare, it has a deep level in the gap; with the passivant, it is neutral across the gap": ["HSE06", "HISS"], "bare, it has a level in the gap that may be shallow, as in HSE06 its carrier is diffuse; with the passivant, it is neutral across the gap": ["r²SCAN"]}, "lowest_held_charges_as_the_Fermi_level_rises_through_that_gap": {"bare": {"HSE06": ["+1", "−1"], "HISS": ["+1", "−1"], "TASK": ["0", "−1"], "r²SCAN": ["0", "−1"]}, "passivated": {"HSE06": ["0"], "HISS": ["0"], "r²SCAN": ["0"]}}, "charge_transition_levels_eV": {"bare": {"+1/0, which are never the lowest together in HSE06": {"HSE06": 0.41, "HISS": 0.67, "TASK": -0.16, "r²SCAN": -0.02}, "+1/−1": {"HSE06": 0.3, "HISS": 0.46, "TASK": -0.06, "r²SCAN": 0.03}, "0/−1, which are never the lowest together in HSE06": {"HSE06": 0.18, "HISS": 0.25, "TASK": 0.05, "r²SCAN": 0.09}}, "passivated": "No deep level was found."}, "agreement_of_the_functionals": {"spread_of_the_binding_energy_at_mid-gap": "0.18 eV, or 6% of HSE06's binding energy", "all_give_the_reaction_with_the_elements_one_sign": true, "all_give_one_effect_on_the_gap": false}, "bare_at_mid-gap_in_HSE06": [{"charge": "−1", "net_spin_moment_mu_B": 0, "atoms": [{"atom": "In254", "bonds_angstrom": {"Si87": 2.515, "Si85": 2.516, "Si104": 2.53, "Si105": 2.54}, "bond_angles_degrees": [94.7, 103.9, 106.7, 108.2, 119.5, 122.0], "iao_charge": -0.15}], "new_bonds_angstrom": {"Si85–In254": 2.52, "Si87–In254": 2.52, "Si104–In254": 2.53, "Si105–In254": 2.54}, "largest_move_of_a_host_atom_angstrom": {"within 5 Å": 0.18, "beyond": 0.12}, "included_correction_for_periodic_images_eV": 0.08}], "passivated_in_HSE06": [{"charge": "0", "net_spin_moment_mu_B": 0, "atoms": [{"atom": "In254", "bonds_angstrom": {"Si105": 2.485, "Si85": 2.498, "Si87": 2.498, "Si104": 2.856}, "bond_angles_degrees": [54.8, 106.5, 107.8, 110.9, 123.2, 125.7], "iao_charge": 0.04}, {"atom": "H255", "bonds_angstrom": {"Si95": 1.492}, "iao_charge": -0.08}, {"atom": "Si95", "bonds_angstrom": {"H255": 1.492, "Si86": 2.378, "Si83": 2.379, "Si102": 2.415}, "bond_angles_degrees": [101.9, 108.1, 109.5, 109.9, 112.3, 114.9], "iao_charge": 0.1, "iao_charge_in_the_clean_stack": 0.01}, {"atom": "Si105", "bonds_angstrom": {"Si114": 2.395, "Si109": 2.426, "Si104": 2.481, "In254": 2.485}, "bond_angles_degrees": [70.2, 94.9, 98.6, 108.3, 112.0, 139.7], "iao_charge": -0.12, "iao_charge_in_the_clean_stack": -0.03}], "new_bonds_angstrom": {"Si85–In254": 2.5, "Si87–In254": 2.5, "Si95–H255": 1.49, "Si104–Si105": 2.48, "Si104–In254": 2.86, "Si105–In254": 2.48}, "broken_bonds_angstrom": {"Si95–Si105": 4.14}, "largest_move_of_a_host_atom_angstrom": {"within 5 Å": 0.98, "beyond": 0.28}, "included_correction_for_periodic_images_eV": 0.0, "near_atoms_angstrom": {"In254": [-0.01, -1.49, -0.72], "H255": [0.01, 1.49, 0.72], "Si105": [-0.04, -1.09, 1.73], "Si95": [0.0, 2.44, -0.43], "Si86": [1.9, 2.05, -1.8], "Si83": [-1.95, 2.07, -1.75], "Si87": [2.03, -1.81, -2.12], "Si85": [-2.08, -1.83, -2.08], "Si114": [2.23, -1.0, 2.51], "Si109": [-2.3, -0.89, 2.6], "Si104": [-0.02, -3.53, 1.29], "Si73": [-1.97, 0.19, -3.24], "Si78": [1.92, 0.2, -3.3], "N245": [-0.02, 1.02, 4.17], "Si102": [0.08, 4.58, 0.68], "H128": [2.25, 2.5, 3.35], "N201": [-1.28, 3.38, 3.26], "N127": [1.58, 3.26, 3.37], "Si183": [0.12, 2.76, 4.11], "Si94": [0.01, -5.09, -0.64]}}], "hydrogen's_vibrations_in_r²SCAN": {"charge": "0", "stretches_with_only_that_bond's_atoms_moving_per_cm": [{"bond": "Si95–H255", "length_angstrom": 1.493, "with_H": {"harmonic": 2131, "anharmonic_fundamental": 2043}, "with_D": {"harmonic": 1533, "anharmonic_fundamental": 1488}}], "harmonic_modes_of_its_H_with_all_other_atoms_held_per_cm": [586, 628, 2096], "their_zero_point_energy_eV": {"H": 0.205, "D": 0.145}}, "higher_forms_with_the_passivant": {"charge 0": {"r²SCAN": [{"eV_higher": 0.58, "net_spin_moment_mu_B": 0, "new_bonds_angstrom": {"Si85–In254": 2.49, "Si87–In254": 2.48, "Si104–In254": 2.47, "Si105–H255": 1.55, "In254–H255": 1.88}}, {"eV_higher": 0.83, "net_spin_moment_mu_B": 0, "new_bonds_angstrom": {"Si85–H255": 1.51, "Si87–In254": 2.49, "Si104–In254": 2.55, "Si105–In254": 2.51, "In254–H255": 1.9}}, {"eV_higher": 0.87, "net_spin_moment_mu_B": 0, "new_bonds_angstrom": {"Si85–In254": 2.49, "Si87–H255": 1.51, "Si104–In254": 2.54, "Si105–In254": 2.51, "In254–H255": 1.9}}, {"eV_higher": 1.23, "net_spin_moment_mu_B": 0, "new_bonds_angstrom": {"Si85–In254": 2.51, "Si86–H255": 1.65, "Si87–In254": 2.52, "Si95–H255": 1.64, "Si104–In254": 2.55, "Si105–In254": 2.55}, "broken_bonds_angstrom": {"Si86–Si95": 3.25}}]}}, "charges_tried_and_not_held_with_the_passivant": {"r²SCAN": {"+2": "a hole lay in the stack's own filled states, wholly or in part", "+1": "a hole lay in the stack's own filled states, wholly or in part"}}, "run_times": ["r²SCAN relaxation in our DFT code, 24 runs (253 to 254 atoms): 48 to 325 s each on 16 vCPUs (AMD EPYC, Intel Xeon).", "search of the defect's forms with the learned potential PET-MAD, 6 runs (253 to 254 atoms): 200 to 618 s each on 16 vCPUs (AMD EPYC, Intel Xeon).", "r²SCAN single point with a search for lower states in our DFT code, 4 runs (253 to 254 atoms): 81 to 164 s each on 16 vCPUs (AMD EPYC).", "r²SCAN rough single points on the proposed forms in our DFT code, 9 runs (253 to 254 atoms): 26 to 167 s each on 16 vCPUs (AMD EPYC, Intel Xeon).", "r²SCAN relaxation in our DFT code, 50 runs (253 to 254 atoms): 11 to 31 s each on one H100.", "relaxations with a learned potential, and not DFT, 18 runs (253 to 254 atoms): 3 to 14 s each on one shared H100.", "r²SCAN single point with a search for lower states in our DFT code, 9 runs (253 to 254 atoms): 11 to 19 s each on one H100.", "HSE06 relaxation in our DFT code (253 atoms): 280 s on 16 vCPUs (AMD EPYC).", "HSE06 single point with a search for lower states in our DFT code (253 atoms): 389 s on 32 vCPUs (AMD EPYC).", "HSE06 relaxation in our DFT code, 10 runs (253 to 254 atoms): 14 to 30 s each on one H100.", "HSE06 single point with a search for lower states in our DFT code, 5 runs (253 to 254 atoms): 30 to 41 s each on one H100.", "HISS single point with a search for lower states in our DFT code, 4 runs (253 to 254 atoms): 46 to 86 s each on one H100.", "HISS single point with a search for lower states in our DFT code (253 atoms): 376 s on 32 vCPUs (AMD EPYC).", "TASK single point with a search for lower states in our DFT code, 3 runs (253 atoms): 14 to 17 s each on one H100.", "TASK single point with a search for lower states in our DFT code (253 atoms): 80 s on 16 vCPUs (AMD EPYC).", "r²SCAN displacements of hydrogen in our DFT code (254 atoms): 455 s on 16 vCPUs (AMD EPYC 9755).", "HSE06 relaxation in our DFT code (254 atoms): 26 s on one H200.", "HSE06 single point with a search for lower states in our DFT code, 2 runs (254 atoms): 33 s each on one H200."]}